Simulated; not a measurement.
{"formula": "Pt4GaAl", "space_group": "Cmcm", "property": "electric field gradients and quadrupole couplings", "method": {"name": "r²SCAN", "program": "dft", "known_error": "These runs use's own PAW data, which differ from the ground state's."}, "notes": ["The gradients are for atoms at rest. Vzz is the tensor's principal value of largest size. A coupling is the size of eQVzz/h, for the isotope's tabulated quadrupole moment Q (Stone, IAEA, INDC(NDS)-0833, 2021). A site's number counts its element's sites in the structure's order.", "Spin–orbit coupling is left out, which can move the gradients at and beside Pt. In our tests it moved some heavy elements' by next to nothing, and Bi's in Bi₂Se₃ by over half."], "caution": "Some of these results are doubtful; see the notes after them.", "structure": {"cell": {"a": 3.862, "b": 12.404, "c": 7.48}, "sites": [["Pt", "4a", 0, 0, 0], ["Pt", "4c", 0, 0.1561, 0.25], ["Pt", "8f", 0, 0.3373, 0.0361], ["Ga", "4c", 0, 0.5098, 0.25], ["Al", "4c", 0, 0.8033, 0.25]], "relaxed_in": "r²SCAN", "starting_structure": "a calculated one from the Alexandria database"}, "values": {"sites": {"Pt1": {"Vzz_1e21_V_per_m2": -20.5, "asymmetry": 0.46, "Vzz_axis": "at 28° to its shortest bond (to Pt)"}, "Pt2": {"Vzz_1e21_V_per_m2": 13.3, "asymmetry": 0.15, "Vzz_axis": "along a"}, "Pt3": {"Vzz_1e21_V_per_m2": 9.72, "asymmetry": 0.51, "Vzz_axis": "at 61° to its shortest bond (to Al)"}, "Ga": {"Vzz_1e21_V_per_m2": 0.59, "asymmetry": 0.29, "isotope": "69Ga", "quadrupole_coupling_size_MHz": 2.46, "highest_NQR_line_MHz": 1.25}, "Al": {"Vzz_1e21_V_per_m2": 3.44, "asymmetry": 0.57, "isotope": "27Al", "quadrupole_coupling_size_MHz": 12.2, "highest_NQR_line_MHz": 3.47}}}, "ground_state": {"method": "r²SCAN", "program": "dft", "energy_above_hull_meV_per_atom": 59, "magnetic_order": "none"}, "notes_on_the_results": {"notes": ["By Löwdin's projections in the DFT code, Pt1's d orbitals hold 9.02 electrons, and dxy + dx²−y² − (dxz + dyz)/2 − dz² is +0.02, with z along the axis of Vzz; Pt2's d orbitals hold 9.05 electrons, and dxy + dx²−y² − (dxz + dyz)/2 − dz² is −0.08, with z along the axis of Vzz; Pt3's d orbitals hold 9.05 electrons, and dxy + dx²−y² − (dxz + dyz)/2 − dz² is +0.02, with z along the axis of Vzz. These counts move charge from anions to cations, so they compare only between sites with like neighbours, and to about 0.03 electron. A positive imbalance makes Vzz more positive, but uneven p orbitals, which aren't counted, often outweigh it.", "The gradient at Pt1, Pt2 and Pt3 is what is left of large parts that cancel.", "At Ga and Al, a coarser mesh of k-points may change the gradient by up to a quarter, or by 0.04 × 10²¹ V/m² where it is small.", "We haven't compared a gradient at Pt1, Pt2 and Pt3 with measurement, so the known error doesn't cover it."]}, "run_times": {"this_property": ["r²SCAN single point with electric field gradients (12 atoms, 1,120 k-points): 99 s on 4 vCPUs (Intel Xeon).", "r²SCAN single point with electric field gradients on a coarser k-mesh as a check (12 atoms, 540 k-points): 25 s on 4 vCPUs (Intel Xeon).", "r²SCAN single point (12 atoms, 540 k-points): 25 s on 16 vCPUs (Intel Xeon).", "Together these used 15 vCPU-minutes."]}}